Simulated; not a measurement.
{"formula": "Ti2Al", "space_group": "Pnma", "property": "relaxed structure and formation energy", "method": {"name": "r²SCAN", "program": "dft", "known_error": "On alloys and other crystals with few anions or none in our tests, it missed measured formation enthalpies by 0.05 eV per atom and volumes by 1.5% on average. Its competing phases and elements may have used any of our builds. Put on one zero, their energies agreed within 0.13 meV per atom in nine of ten, but about one magnetic run in fifty ended in another state."}, "notes": ["A learned potential took the relaxation's first steps, and DFT finished it. No distortion of lower symmetry was looked for, except any that an order of spins or orbitals brings, so the crystal may be unstable against one.", "The hull is built from a list of measured and predicted phases of these elements, in the same method. Most of those were relaxed by a learned potential and then loosely by DFT, which in a few left the potential's cell as it was.", "In our tests the cohesive energies of 22 transition metals missed by 0.4 eV per atom on average, and a compound carries its elements' errors in proportion.", "The states at the Fermi level are averaged over about 0.1 eV.", "A label such as Ti1 counts that element's sites, in the structure's order.", "The formation energy is relative to ω-Ti (lower in r²SCAN than its usual form) and fcc Al."], "caution": "Some of these results are doubtful; see the notes after them.", "values": {"formation_energy_eV_per_atom": -0.336, "energy_above_hull_meV_per_atom": 9, "cohesive_energy_eV_per_atom": 4.66, "band_gap_eV": 0.0, "states_at_fermi_level_per_eV_per_atom": 0.53, "unenhanced_sommerfeld_coefficient_mJ_per_K2_per_mol_of_atoms": 1.24, "density_g_per_cm3": 4.08, "volume_Å3_per_atom": 16.65, "magnetic_order": "antiferromagnetic", "kind_of_order_is_decided_in_this_method": true, "net_moment_μB_per_formula_unit": 0.0, "dimensions_of_bonding": 3, "is_polar": false, "nearest_neighbours_Å": {"Ti–Al": 2.77}, "neighbours": {"Ti1": "5 Al (2 at 2.79, 2 at 2.81 and 1 at 2.94 Å) and 7 Ti (6 at 2.81 to 2.89 and 1 at 3.37 Å)", "Ti2": "5 Al at 2.77 to 2.91 Å and 7 Ti (6 at 2.82 to 2.95 and 1 at 3.37 Å)", "Al": "10 Ti at 2.77 to 2.94 Å and 2 Al at 3.02 Å [anticuboctahedron]"}, "lowest_mixture_of_other_formulas": [{"formula": "Ti3Al", "space_group": "P6_3/mmc", "share_of_atoms": 0.667, "formation_energy_eV_per_atom": -0.296, "structure_is_from": "the Materials Project"}, {"formula": "TiAl", "space_group": "P4/mmm", "share_of_atoms": 0.333, "formation_energy_eV_per_atom": -0.444, "structure_is_from": "the Materials Project"}], "energy_above_that_mixture_meV_per_atom": 9}, "structure": {"cell": {"a": 5.177, "b": 4.542, "c": 8.495}, "sites": [["Ti", "4c", 0.1189, 0.25, 0.1853], ["Ti", "4c", 0.1798, 0.25, 0.5153], ["Al", "4c", 0.1907, 0.25, 0.8416]], "relaxed_in": "r²SCAN", "before_relaxation": {"source": "a calculated one from the Alexandria database", "space_group": "Pnma", "cell": {"a": 5.175, "b": 4.547, "c": 8.478}, "sites": [["Ti", "4c", 0.1163, 0.25, 0.1863], ["Ti", "4c", 0.1782, 0.25, 0.5126], ["Al", "4c", 0.1907, 0.25, 0.842]]}}, "notes_on_the_results": {"notes": ["Another structure of this formula, one built by analogy with a form of Ti₂Ga, in space group P6_3/mmc, lies 4 meV per atom below the crystal, which counts as a tie, and has nearly the same volume.", "Only some starts reach its moments, and DFT often gives such a metal moments that the real one lacks, so this one's may not be real."]}, "run_times": {"relaxation_and_ground_state": ["The learned potential PET-MAD, first guess at the structure, which DFT may not use (12 atoms): 11 s on 4 vCPUs (AMD EPYC).", "r²SCAN single point, 11 runs (12 atoms): from 11 s (48 k-points, spin-polarised) to 55 s (150 k-points, spin-polarised, light settings) on 4 vCPUs (Intel Xeon), summing to 6.2 min.", "r²SCAN single point, 12 runs (spin-polarised): from 10 s (12 atoms, 150 k-points, light settings) to 61 s (24 atoms, 96 k-points, light settings) on 16 vCPUs (Intel Xeon), summing to 6.9 min.", "r²SCAN relaxation, 5 runs (12 atoms, 180 k-points, spin-polarised): from 24 s (9 steps) to 54 s (8 steps) on 16 vCPUs, summing to 3.4 min.", "r²SCAN single point with band energies (12 atoms, 432 k-points, bands at 212 k-points, spin-polarised): 42 s on 16 vCPUs (Intel Xeon).", "Together these used 3.4 vCPU-hours."]}}